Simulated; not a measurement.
{"formula": "RbBaMoF6", "space_group": "P-31c", "property": "electric field gradients and quadrupole couplings", "method": {"name": "r²SCAN+U (U = 2.7 eV on Mo)", "program": "dft", "known_error": "In our tests on 74 crystals, none a known magnet or with a U, 83 quadrupole couplings lay typically 10% from the measured ones, but small ones can be far off, and in four salts with nearly degenerate d orbitals Fe's Mössbauer splittings were mostly 1.6 to 3 times too large."}, "notes": ["The gradients are for atoms at rest. Vzz is the tensor's principal value of largest size. A coupling is the size of eQVzz/h, for the isotope's tabulated quadrupole moment Q (Stone, IAEA, INDC(NDS)-0833, 2021).", "The gradients are those of the magnetic state, whose order, uneven filling of the orbitals or slight distortion can give a site a gradient or an asymmetry that the structure's symmetry forbids. Where it makes a site's atoms differ, the largest is given. An NQR line leaves out the hyperfine field of that order, which would split it.", "The remaining notes are on the crystal's structure and ground state.", "The gap in r²SCAN+U may be too narrow, but a U on Mo or W can also open a gap in a crystal that is really a metal.", "r²SCAN+U can choose the wrong magnetic order, or give one to a crystal that really has none."], "caution": "The crystal's structure or ground state is in some doubt; see the notes after the results.", "structure": {"cell": {"a": 6.604, "c": 9.067}, "sites": [["Rb", "2b", 0, 0, 0], ["Ba", "2c", "1/3", "2/3", 0.25], ["Mo", "2d", "2/3", "1/3", 0.25], ["F", "12i", 0.0608, 0.4011, 0.6328]], "relaxed_in": "r²SCAN+U (U = 2.7 eV on Mo)", "starting_structure": "a calculated one from the Alexandria database"}, "values": {"sites": {"Rb": {"Vzz_1e21_V_per_m2": 6.49, "asymmetry": 0.0, "Vzz_axis": "along c", "isotope": "87Rb", "quadrupole_coupling_size_MHz": 21.0, "highest_NQR_line_MHz": 10.5}, "Ba": {"Vzz_1e21_V_per_m2": 14.9, "asymmetry": 0.0, "isotope": "137Ba", "quadrupole_coupling_size_MHz": 84.9, "highest_NQR_line_MHz": 42.4}, "Mo": {"Vzz_1e21_V_per_m2": 3.08, "asymmetry": 0.0, "isotope": "95Mo", "quadrupole_coupling_size_MHz": 1.64, "highest_NQR_line_MHz": 0.491}, "F": {"Vzz_1e21_V_per_m2": 6.86, "asymmetry": 0.17}}}, "ground_state": {"method": "r²SCAN+U", "program": "dft", "energy_above_hull_meV_per_atom": 58, "magnetic_order": "ferromagnetic", "kind_of_order_is_decided_in_this_method": false}, "notes_on_the_results": {"notes": ["The remaining notes are on the crystal's structure and ground state.", "The magnetic order is undecided, since the lowest states are too close to rank with confidence.", "The gap depends on the order: in r²SCAN+U and on the same k-points, another state, with opposed spins and no net moment, has a gap that is 0.08 eV wider."]}, "run_times": {"this_property": ["r²SCAN+U single point with electric field gradients (18 atoms, 144 k-points, spin-polarised): 23 s on 16 vCPUs (Intel Xeon)."]}}